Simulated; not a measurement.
{"formula": "BiSe", "space_group": "P-3m1", "property": "lattice thermal conductivity", "of": {"temperature_K": 600}, "method": {"name": "the phonons' Boltzmann equation with three-phonon, four-phonon and isotope scattering but none by electrons, and wave-like tunnelling between branches, on forces from r²SCAN+rVV10", "program": "The DFT code, phono3py 4.13 and FourPhonon 1.3, with our own scripts for the force constants", "known_error": "Our test against measurement left out runs that failed such a check."}, "notes": ["The supercells' electrons are smeared by 0.2 eV, which weakens any anomaly that comes from the Fermi surface.", "Wavevectors q are in the reciprocal axes of the conventional cell.", "The vibrations are calculated without spin–orbit coupling, which can shift them with such heavy atoms."], "caution": "Some of these results are doubtful; see the notes after them.", "structure": {"cell": {"a": 4.211, "c": 23.486}, "sites": [["Bi", "2c", 0, 0, 0.1227], ["Bi", "2d", "1/3", "2/3", 0.2838], ["Bi", "2d", "1/3", "2/3", 0.5375], ["Se", "2c", 0, 0, 0.3495], ["Se", "2d", "1/3", "2/3", 0.0585], ["Se", "2d", "1/3", "2/3", 0.7958]], "relaxed_in": "r²SCAN+rVV10", "starting_structure": "a calculated one from the Materials Project"}, "values": {"conductivity_W_per_m_K": null}, "ground_state": {"method": "r²SCAN+rVV10", "program": "dft", "energy_above_hull_meV_per_atom": 5, "magnetic_order": "none"}, "notes_on_the_results": {"notes": ["The conductivity isn't settled, since much of the heat would pass by tunnelling between modes, which this method overestimates in a crystal of weakly bound layers, chains or molecules.", "The solution itself came to 0.76 W/(m K), as a mean over directions. That and the figures below may be far off, and count as no values. The force constants were fitted to the forces in 90 randomly displaced supercells, without the long-range forces of Born charges, which need a gap.", "By direction, the solution came to 1.02 W/(m K) in the plane of a and b, and 0.25 along c. The lowest isn't settled, since much of it is tunnelling between modes, which this method overestimates across weakly bound layers or chains.", "In r²SCAN+rVV10 the crystal has no gap, or one of under 0.1 eV. Heat that electrons carry, which is most of a good metal's, is left out, and so is their scattering of phonons. In our test, InAs, InSb and black phosphorus, whose calculated gaps are under 0.1 eV, came within 13% of their measured conductivities. Cu, TiC and θ-TaN came within 15% of the lattice's part in published calculations that have that scattering, but W was 4 times as high. Al was about 2 to 3.5 times as high as published even without it. TiN, HfN, TaC and NbC, which were checked for their high values, were 4 to 9 times as high as published lattice parts.", "The heat capacity is 1.37 MJ/(m³ K). In displacements as large as classical thermal motion's, the cubic forces are 30% of the harmonic ones. The strongest bonds set that figure, which says little of a loosely held atom. Over all the modes, most of which carry little heat, the phonons' widths are on average 7.9% of their frequencies. Four-phonon collisions make 18% of the scattering of those that carry the heat.", "Half of the heat is carried by phonons below 31 cm⁻¹, and nine tenths below 93, in a spectrum that reaches 174. Half is carried by free paths of over 8.4 nm, in modes that hold 2.9% of the heat capacity. Half is carried by phonons that are faster than 1.2 km/s, and half by those that live longer than 6.9 ps. These medians follow whichever modes still carry the heat, so more scattering can raise them.", "By frequency, in steps of 20 cm⁻¹ from zero, the shares of the heat are 28, 43, 11, 6, 3 and 4%, with 5% above 120. By branch, counted from the lowest at each wavevector, the first 6 carry 14, 19, 11, 8, 9 and 6%, and the other 30 together 34%.", "These are the 8 modes with the largest shares of the heat on this mesh of 675 wavevectors, each with its number of equivalent wavevectors, its frequency, speed and lifetime, and their joint share: branch 2 at q = (1/15, 0, 0), ×6, 10 cm⁻¹, 1.8 km/s, 29 ps, 3.1%; branch 1 at q = (1/15, 0, 0), ×6, 9 cm⁻¹, 1.6 km/s, 25 ps, 2.4%; branch 5 at q = (0, 1/15, 1/3), ×6, 19 cm⁻¹, 2.3 km/s, 15 ps, 2.2%; branch 2 at q = (1/15, 0, 1/3), ×6, 9 cm⁻¹, 1.2 km/s, 51 ps, 2.2%; branch 5 at q = (1/15, 0, 0), ×6, 19 cm⁻¹, 2.2 km/s, 11 ps, 1.9%; branch 6 at q = (1/15, 0, 1/3), ×6, 22 cm⁻¹, 2.4 km/s, 9.3 ps, 1.5%; branch 1 at q = (1/15, 1/15, 1/3), ×12, 14 cm⁻¹, 1.4 km/s, 16 ps, 1.5%; branch 8 at q = (1/15, 1/15, 1/3), ×12, 32 cm⁻¹, 1.9 km/s, 8.1 ps, 1.4%. The modes nearest Γ also stand for the longer waves that the mesh misses, so their shares, and those of the lowest frequencies, depend on the mesh. The four-phonon rates are sampled at random, so the lifetime and share of a mode that is scattered mostly that way can be far off.", "It would be 24% higher without four-phonon scattering, the same with one isotope of each element, and 4% lower by relaxation times, which treat every collision as resisting the flow. Tunnelling between modes gives 22% of it, or 0.17 W/(m K), which is left out of the shares of the heat above. Tunnelling isn't calculated again for any figure in grains, with one isotope or without four-phonon scattering. Our own correction for the longest sound waves, which phono3py's mesh samples poorly, gives 6% of the conductivity. In grains of 100 nm, whose walls scatter every phonon, it is 0.69 W/(m K), or 91% as much.", "At 600 K its phonons are strongly damped. Heat then also shifts their frequencies, which is left out, and can change the value by a third or more.", "A separate calculation of its harmonic spectrum, by frozen waves, found no imaginary mode at its own wavevectors.", "The remaining notes are on the crystal's structure and ground state.", "Learned potentials relaxed some other structures of this formula and put them higher, and DFT didn't calculate them, so one may still be lower.", "The ground state's bands, in r²SCAN+rVV10, touch or overlap only slightly, and that functional can close a real gap."]}, "run_times": {"this_property": ["Drawing of randomly displaced supercells: 1 s on 4 vCPUs (AMD EPYC).", "r²SCAN+rVV10 single point, 94 runs: from 20 s (36 atoms, 16 k-points) to 1.8 min (60 atoms, 32 k-points) on 16 vCPUs, summing to 68 min.", "phono3py and FourPhonon, phonon Boltzmann transport with three-phonon scattering and randomly sampled four-phonon processes, after a fit of force constants to given forces (12 atoms, 675 three-phonon q-points): 4.7 min on 16 vCPUs (AMD EPYC).", "Together these used 19 vCPU-hours."]}}